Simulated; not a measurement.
{"series": "Capture at the levels of As_N–P_N in wurtzite GaN", "what_changes": "the charge", "about": "These values are gathered from the members' own records, and the series may have further members that aren't given here. A pair of members is compared in the methods that have both. The methods disagree on it if two put it in opposite orders, each by more than any stated margin, and it's otherwise too close to tell if one is within that margin. Signs are counted likewise. A percentage is null where the mean size is within the margin. Agreement between methods doesn't show that they're right.", "quantities": [{"quantity": "the level above the valence band, in eV", "methods_and_checks": ["DFT, in supercells of 120 to 224 sites, with the screened hybrid HSE06, r²SCAN with 1/ε∞ of exact exchange (DD-r²SCAN), the middle-range hybrid HISS and plain r²SCAN. Each has its own band edges and its own curves, along the line between the two charges' minima. A small v is a vacancy. HSE06's levels passed their lab check, missing 55 measured ones, mostly in Si, Ge and GaN, by 0.13 eV on average (10% of the gap), while HISS's and r²SCAN's failed it. HSE06's differences within a host missed by 0.14 eV, nearly their own mean size, its only three in oxides were about 0.4 eV too shallow, and no gate oxide or silicon nitride was checked."], "members": [{"member": "(+2/+1)", "HSE06": 0.99, "DD-r²SCAN": 1.08, "HISS": 1.25}, {"member": "(+1/0)", "HSE06": 1.05, "DD-r²SCAN": 1.23, "HISS": 1.29, "r²SCAN": 0.59}]}, {"quantity": "the mean of the two charges' relaxation energies, in eV", "methods_and_checks": ["DFT, in supercells of 120 to 224 sites, with the screened hybrid HSE06, r²SCAN with 1/ε∞ of exact exchange (DD-r²SCAN), the middle-range hybrid HISS and plain r²SCAN. Each has its own band edges and its own curves, along the line between the two charges' minima. A small v is a vacancy. These missed their lab check: 20 in HSE06, mostly in GaN, were too large by 0.17 eV on average (53% of their mean), as an offset and not a factor, though changes within a host were good to 28%."], "members": [{"member": "(+2/+1)", "HSE06": 1.02, "DD-r²SCAN": 1.04, "HISS": 1.17, "r²SCAN": 0.84}, {"member": "(+1/0)", "HSE06": 0.57, "DD-r²SCAN": 0.58, "HISS": 0.63, "r²SCAN": 0.47}], "agreement": {"margin": 0.03, "all methods": {"on_each_member's_sign": {"disagree": 0}, "on_each_pair's_order": {"disagree": 0}}, "DD-r²SCAN against HSE06": {"on_each_member's_sign": {"disagree": 0}, "on_each_pair's_order": {"disagree": 0}, "mean_difference": 0.015, "mean_absolute_difference_as_percent_of_the_mean_size": 1.9, "mean_absolute_difference_in_changes_between_members_as_percent_of_their_mean_size": 2.2}, "HISS against HSE06": {"on_each_member's_sign": {"disagree": 0}, "on_each_pair's_order": {"disagree": 0}, "mean_difference": 0.105, "mean_absolute_difference_as_percent_of_the_mean_size": 13.2, "mean_absolute_difference_in_changes_between_members_as_percent_of_their_mean_size": 20.0}, "r²SCAN against HSE06": {"on_each_member's_sign": {"disagree": 0}, "on_each_pair's_order": {"disagree": 0}, "mean_difference": -0.14, "mean_absolute_difference_as_percent_of_the_mean_size": 17.6, "mean_absolute_difference_in_changes_between_members_as_percent_of_their_mean_size": 17.8}}}, {"quantity": "the classical barrier to capturing an electron, in eV, where the level is in the gap and the curves give one under 2.5", "methods_and_checks": ["DFT, in supercells of 120 to 224 sites, with the screened hybrid HSE06, r²SCAN with 1/ε∞ of exact exchange (DD-r²SCAN), the middle-range hybrid HISS and plain r²SCAN. Each has its own band edges and its own curves, along the line between the two charges' minima. A small v is a vacancy. These missed their lab check: half of 16 in HSE06 were 0.12 to 2.3 eV where the measured activation energy is under 0.09, so a high one doesn't show that the real capture is slow."], "members": [{"member": "(+2/+1)"}, {"member": "(+1/0)"}]}, {"quantity": "the classical barrier to capturing a hole, in eV, where the level is in the gap and the curves give one under 2.5", "methods_and_checks": ["DFT, in supercells of 120 to 224 sites, with the screened hybrid HSE06, r²SCAN with 1/ε∞ of exact exchange (DD-r²SCAN), the middle-range hybrid HISS and plain r²SCAN. Each has its own band edges and its own curves, along the line between the two charges' minima. A small v is a vacancy. These missed their lab check: half of 16 in HSE06 were 0.12 to 2.3 eV where the measured activation energy is under 0.09, so a high one doesn't show that the real capture is slow."], "members": [{"member": "(+2/+1)", "HSE06": 0.0, "DD-r²SCAN": 0.02, "HISS": 0.02, "r²SCAN": 0.06}, {"member": "(+1/0)", "note": "DD-r²SCAN's, HISS's and r²SCAN's rest on an extended curve.", "r²SCAN": 0.02}]}]}